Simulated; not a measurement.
{"film": "amorphous In–Ga–Zn oxide (In:Ga:Zn = 5:1:3)", "defect": "one added H", "method": "Plane-wave PAW DFT in VASP 6.6.1, with the potentials In_d, Ga_d_GW, Zn, O and H, at 450 eV, in a periodic amorphous cell of about 72 metal atoms, made self-consistent at the one k-point (¼, ¼, ¼). Each run begins with a rough one in PBEsol, which in a charged cell gives a BRMIX warning, as it starts from neutral atoms. Every run is a single point at a structure that r²SCAN relaxed in our DFT code, in a cell that a learned potential had quenched. A defect's structure is a minimum from a search about one site. It needn't be the lowest there, nor its charge the stable one. The cell has one defect for about 100 O, and a uniform background cancels any charge. Its O are matched to the perfect film's by the least movement, which also names any vacant site, and a distance from the defect is from the nearest of that site and its H. r²SCAN and LAK are meta-GGAs, and HSE06 is a screened hybrid. A shift is a core electron's binding energy, as XPS sees it, less its element's mean in the perfect cell. An initial-state shift has no hole, and is that of the depth of r²SCAN's 1s level, for the metals too. A shift with the hole comes from the cost in total energy of taking an electron from one atom's O 1s, In 3d, Ga 2p or Zn 2p shell and out of the cell, while the valence electrons relax, without spin, and the atoms and the other core electrons are held. That cost less the 1s level's depth is set against its mean over eight O, or two atoms of that metal, drawn at random from the perfect cell, and the difference is added to the initial-state shift. A defect's cell is aligned with the perfect one on the levels of the half of the atoms that lie furthest from the defect. The atoms described are any hydroxyl's O, the nearest metal to any H on metal and, where electrons are trapped, the nearby metal or pair of metals whose spheres gain most s electrons in r²SCAN. Beside an H, those must also match the metals that hold the electrons in our DFT code. If that leaves no O or no metal, the most changed one is added, which is that within 4 Å whose 1s level the defect moves most, up or down. In, Ga and Zn count as bonded to O within 2.65, 2.35 and 2.5 Å, and to H within 2.45, 2.2 and 2.25, and H to O within 1.3.", "film's_making": "The film is modelled by 6 cubic, periodic and stoichiometric cells of 168 atoms, with no surface and no hydrogen of their own. A learned potential cooled each from a melt, at 10 K/ps from 1,900 to 700 K, at no pressure. 2 more of this film's cells were dropped for beginning to crystallise. r²SCAN relaxed the cells to zero pressure, though a cube keeps a shear stress of about 1 GPa, and aged them: it put a vacancy (neutral, and +2) or a proton at each O, or a hydride beside each metal atom, relaxed, undid that and relaxed again, and kept any form that was over 0.04 eV lower with no O–O or metal–metal bond. A wider search can still find lower ones. A sputtered or ALD film isn't made so, and its structure may differ.", "known_errors": "An initial-state shift can have the wrong sign beside a defect: in our first 450 or so defects, r²SCAN's hole added 0.4 to 1.0 eV at a hydroxyl, and took 0.3 to 1.0 eV from a metal with trapped electrons, 0.2 ± 0.1 from a hydride's metal and 0.1 ± 0.2 from an O beside a vacancy. Beside a charged defect that was alone, with no free carriers, the shifts would be roughly 0.2 eV higher for each positive charge and lower for each negative one, which can be 100% of them, and that isn't added. The few drawn atoms leave the zero of the shifts with a hole unsure by about 0.04 eV, or 8% of a shift of 0.5 eV. In five defects' cells, a cutoff of 600 eV or four k-points moved r²SCAN's shifts by at most 0.01 eV, or 2% of their mean size. Between gases, such shifts were within about 5% of those of PySCF with all electrons, though each metal had only two or three gases. No larger cell was tried, and no second code has repeated a film.", "lab_check": "Against hydroxyls' measured O 1s shifts in eight crystalline hydroxides and oxyhydroxides, r²SCAN's were 14% (0.16 eV) off on average, mostly too small, which passes our bar of 25%. LAK's and HSE06's were 12% off. In amorphous InGaZnO₄, ZnGa₂O₄ and ZnAl₂O₄, seven separations of O 1s from a metal's line, less the same in that metal's own oxide, were 92% (0.23 eV) off in r²SCAN, which misses that bar, though the sources themselves scatter by 0.1 to 0.3 eV. The shifts of metal–metal bonds in GaSe and InSe had the right sign and were 33% too small, but are too few for a test. No shift at a vacancy or a hydride was checked.", "series": "XPS shifts: added H atoms in amorphous In–Ga–Zn oxide (In:Ga:Zn = 5:1:3)", "cell": {"name": "cell 6, site 122", "atoms_with_no_defect": "In40 Ga8 Zn24 O96", "side_Å": 12.89, "film's_density_g/cm³": 6.31}, "charge": "+1", "hydrogen_is": "a hydroxyl", "atoms_within_4_Å_of_the_defect_or_described_below,_by_their_numbers_in_this_cell,_xyz_in_Å": "H 168: 0.00 0.00 0.00; O 127: 0.47 0.41 -0.75; O 126: -1.40 -0.47 1.44; Zn 52: -2.12 1.13 0.45; Zn 49: -0.58 -2.18 1.00; Zn 60: 0.49 2.43 -0.16; O 100: -0.14 -2.38 -0.88; In 31: 0.01 -0.79 -2.48; In 32: 2.66 0.02 -0.58; O 122: -2.20 0.96 -1.39; O 132: -0.85 2.30 1.29; O 97: 2.18 1.81 0.66; Zn 59: -0.66 0.98 2.84; O 145: 2.98 -1.06 1.12; O 161: 2.24 -0.97 -2.33; O 99: 1.04 0.10 3.23; Zn 68: -2.00 -2.76 -1.47; O 81: 0.68 -2.88 2.25; O 88: -0.12 3.36 -1.82; In 13: 2.98 0.57 2.34; O 116: -2.08 -1.40 -2.91; O 152: -0.05 1.19 -3.66; O 76: -3.51 -1.55 -0.43; In 23: -3.50 -1.00 1.62", "about_this_form": ["This form is a minimum in r²SCAN, but not in HSE06. Relaxing it in HSE06 in our DFT code led to another structure, with a move of 0.6 Å. All values here, HSE06's included, are at r²SCAN's structure.", "The film doesn't go back once this defect is undone, so its changes include a lasting rearrangement."], "atoms": [{"line": "O 1s of atom 127", "is": "a hydroxyl's O", "neighbours_(and_how_many_O_each_metal_has)": "Zn at 2.10 Å (5 O), In at 2.16 Å (6 O), In at 2.23 Å (5 O); H at 0.977 Å", "from_the_defect_Å": 0.98, "in_the_perfect_film": "Zn at 1.97 Å (4 O), Zn at 2.10 Å (5 O), In at 2.10 Å (6 O), In at 2.15 Å (5 O)", "moved_from_there_Å": 0.23, "initial-state_shift_in_r²SCAN_eV": 0.94, "of_which_the_change_from_the_perfect_film_eV": 0.96, "shift_with_the_hole_eV": {"r²SCAN": 1.64, "LAK": 1.79, "HSE06": 1.68}}, {"line": "In 3d of atom 23", "is": "the most changed metal within 4 Å", "neighbours": "O at 2.05, 2.13, 2.15, 2.17 and 2.38 Å; nearest metal Zn at 2.79 Å", "from_the_defect_Å": 3.98, "in_the_perfect_film": "O at 2.06, 2.06, 2.11, 2.14 and 2.49 Å; nearest metal Zn at 3.08 Å", "moved_from_there_Å": 0.11, "initial-state_shift_in_r²SCAN_eV": 0.31, "of_which_the_change_from_the_perfect_film_eV": 0.25, "shift_with_the_hole_eV": {"r²SCAN": 0.23, "LAK": 0.25, "HSE06": 0.25}}], "other_atoms_within_4_Å": {"columns": "the atom (and its neighbours), its distance from the defect in Å, its initial-state shift in r²SCAN, and the change in that from the perfect film, in eV", "rows": ["O 126 (InZn3) 2.06 -0.15 -0.12", "Zn 52 (4 O) 2.45 0.10 0.20", "Zn 49 (4 O) 2.47 -0.07 0.04", "Zn 60 (5 O) 2.49 0.12 0.14", "O 100 (In2Zn2) 2.54 0.09 -0.04", "In 31 (6 O) 2.60 0.09 0.13", "In 32 (5 O) 2.72 0.14 0.17", "O 122 (In2Zn, was In2Zn2) 2.77 -0.29 -0.53", "O 132 (InZn3) 2.78 0.25 0.41", "O 97 (In3Zn) 2.91 0.12 0.10", "Zn 59 (5 O) 3.07 -0.07 0.09", "O 145 (In3) 3.35 -0.20 0.03", "O 161 (In2Zn2) 3.37 0.16 0.08", "O 99 (In2GaZn) 3.40 0.35 0.07", "Zn 68 (5 O) 3.71 -0.04 -0.10", "O 81 (InGa2Zn) 3.72 -0.24 -0.08", "O 88 (In3Zn) 3.83 0.47 0.11", "In 13 (5 O) 3.83 0.17 0.00", "O 116 (In3Zn) 3.84 -0.13 -0.22", "O 152 (In3Zn) 3.85 0.29 -0.01", "O 76 (In3Zn) 3.86 0.05 -0.10"]}, "initial-state_shifts_in_r²SCAN_of_the_cell's_95_O_other_than_a_hydroxyl's": {"mean_change_from_the_perfect_film_of_the_13_within_4_Å_eV": -0.02, "greatest_eV": {"here": 0.65, "at_the_same_sites_in_the_perfect_film": 0.65}, "number_over_+0.8_eV": {"here": 0, "at_the_same_sites_in_the_perfect_film": 0}}, "rough_addition_to_the_shifts_beside_the_defect_if_it_were_alone,_with_no_background_or_free_carriers,_as_a_point_charge_in_the_film's_calculated_static_permittivity_eV": 0.18, "mean_seconds_for_one_hole_on_16_vCPUs,_with_the_last_two_starting_from_r²SCAN's_orbitals": {"the start in PBEsol": 334, "r²SCAN": 521, "LAK": 632, "HSE06": 3008}, "run_times": ["r²SCAN ground state, with core levels and field gradients, in VASP, 2 runs (168 to 169 atoms): 766 to 884 s each on 16 vCPUs (AMD EPYC).", "single points with a core hole in r²SCAN, then LAK, then HSE06, in VASP, 2 runs (169 atoms): 4,462 to 4,532 s each on 16 vCPUs (AMD EPYC).", "LAK ground state, with core levels and field gradients, in VASP (169 atoms): 833 s on 16 vCPUs (AMD EPYC).", "HSE06 ground state, with core levels and field gradients, in VASP (169 atoms): 3,023 s on 16 vCPUs (AMD EPYC)."]}